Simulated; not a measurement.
{"series": "the step H in the O vacancy → the vacancy + H on a nearby anion, in a cell of charge +1, at the O vacancy of amorphous Al₂O₃ in a stack of amorphous Al₂O₃ on amorphous InGa₃Zn₂O₈, by its depth at interface 1, amorphous InGa₃Zn₂O₈ under amorphous Al₂O₃", "what_changes": "its depth, and with it the local bonds and strain, which differ from site to site", "about": "These values are gathered from the members' own records, and the series may have further members that aren't given here. A pair of members is compared in the methods that have both. The methods disagree on it if two put it in opposite orders, each by more than any stated margin, and it's otherwise too close to tell if one is within that margin. Signs are counted likewise. A percentage is null where the mean size is within the margin. Agreement between methods doesn't show that they're right.", "quantities": [{"quantity": "the barrier from the start, in eV", "methods_and_checks": ["Plane-wave PAW DFT, with waves that fade out about a cutoff of 510 eV and end at 561, the one k-point (¼, ¼, ¼) and 0.01 eV of Gaussian smearing. A learned potential proposed each route, and r²SCAN and HSE06 each relaxed its ends and its elastic band, unless a member's note says otherwise. The other hybrids are single points on HSE06's path, and the other functionals on r²SCAN's. Each member has its own lowest route, so the partner atoms can differ, as well as what the series changes. A route has a start and an end. Each is this route's own local minimum, with the reactants or the products side by side, and their lowest form can lie well under it. Against 10 measured activation energies of H₂'s reaction with dangling bonds and of the H's loss, with zero-point terms, HSE06 was 0.35 eV off on average (16% of their size). That missed our marks, but beat predicting no change between like cases. The others' mean misses were: HISS 0.36 eV (17%), r²SCAN 0.39 eV (18%). At the Si and Ge of a channel, its barriers counted from H₂ in the gas were on average 0.33 eV too low (21%), and its energies to free an H atom 0.48 eV too high (18%). Some of the measured barriers count from H₂ dissolved in the oxide, which could move that first error by 0.1 eV (6%) either way. Those are all in Si, SiGe, SiC or SiO₂, and no other material's, passivant's or step's energy was checked."], "members": [{"member": "at a depth of 0.7 Å (O134, which was bonded to three Al)", "HSE06": 2.58, "HISS": 2.94, "r²SCAN": 2.6}, {"member": "at a depth of 1.2 Å (O101, which was bonded to two Al and one Ga)", "note": "The two paths differ in whether Al157–O230 changes, so some of the functionals' spread may come from that.", "HSE06": 1.36, "HISS": 1.45, "r²SCAN": 1.34}, {"member": "at a depth of 2.0 Å (O122, which was bonded to two Al and one Ga)", "note": "In r²SCAN another route's end, with the products placed otherwise, lies 0.26 eV under this one's, so the barrier from there is that much higher. The two paths differ in whether O82–Al149 and O82–Al176 change, so some of the functionals' spread may come from that.", "HSE06": 2.4, "HISS": 2.73, "r²SCAN": 2.42}, {"member": "at a depth of 5.2 Å (O79, which was bonded to four Al)", "note": "The two paths differ in whether Al156–H271 changes, so some of the functionals' spread may come from that.", "HSE06": 2.43, "HISS": 2.67, "r²SCAN": 2.49}], "agreement": {"margin": 0.05, "all methods": {"on_each_member's_sign": {"agree": 4, "disagree": 0}, "on_each_pair's_order": {"agree": 5, "disagree": 1}}, "HISS against HSE06": {"on_each_member's_sign": {"agree": 4, "disagree": 0}, "on_each_pair's_order": {"agree": 5, "disagree": 0, "too_close_to_tell": 1}, "mean_difference": 0.255, "mean_absolute_difference_as_percent_of_the_mean_size": 11.6, "mean_absolute_difference_in_changes_between_members_as_percent_of_their_mean_size": 24.4}, "r²SCAN against HSE06": {"on_each_member's_sign": {"agree": 4, "disagree": 0}, "on_each_pair's_order": {"agree": 5, "disagree": 0, "too_close_to_tell": 1}, "mean_difference": 0.02, "mean_absolute_difference_as_percent_of_the_mean_size": 1.4, "mean_absolute_difference_in_changes_between_members_as_percent_of_their_mean_size": 6.5}}}, {"quantity": "the reverse barrier, in eV", "methods_and_checks": ["Plane-wave PAW DFT, with waves that fade out about a cutoff of 510 eV and end at 561, the one k-point (¼, ¼, ¼) and 0.01 eV of Gaussian smearing. A learned potential proposed each route, and r²SCAN and HSE06 each relaxed its ends and its elastic band, unless a member's note says otherwise. The other hybrids are single points on HSE06's path, and the other functionals on r²SCAN's. Each member has its own lowest route, so the partner atoms can differ, as well as what the series changes. A route has a start and an end. Each is this route's own local minimum, with the reactants or the products side by side, and their lowest form can lie well under it. Against 10 measured activation energies of H₂'s reaction with dangling bonds and of the H's loss, with zero-point terms, HSE06 was 0.35 eV off on average (16% of their size). That missed our marks, but beat predicting no change between like cases. The others' mean misses were: HISS 0.36 eV (17%), r²SCAN 0.39 eV (18%). At the Si and Ge of a channel, its barriers counted from H₂ in the gas were on average 0.33 eV too low (21%), and its energies to free an H atom 0.48 eV too high (18%). Some of the measured barriers count from H₂ dissolved in the oxide, which could move that first error by 0.1 eV (6%) either way. Those are all in Si, SiGe, SiC or SiO₂, and no other material's, passivant's or step's energy was checked."], "members": [{"member": "at a depth of 0.7 Å (O134, which was bonded to three Al)", "HSE06": 0.26, "HISS": 0.33, "r²SCAN": 0.17}, {"member": "at a depth of 1.2 Å (O101, which was bonded to two Al and one Ga)", "note": "The two paths differ in whether Al157–O230 changes, so some of the functionals' spread may come from that.", "HSE06": 1.16, "HISS": 1.31, "r²SCAN": 1.05}, {"member": "at a depth of 2.0 Å (O122, which was bonded to two Al and one Ga)", "note": "In r²SCAN another route's end, with the products placed otherwise, lies 0.26 eV under this one's, so the barrier from there is that much higher. The two paths differ in whether O82–Al149 and O82–Al176 change, so some of the functionals' spread may come from that.", "HSE06": 0.95, "HISS": 1.04, "r²SCAN": 0.89}, {"member": "at a depth of 5.2 Å (O79, which was bonded to four Al)", "note": "The two paths differ in whether Al156–H271 changes, so some of the functionals' spread may come from that.", "HSE06": 0.12, "HISS": 0.13, "r²SCAN": 0.05}], "agreement": {"margin": 0.05, "all methods": {"on_each_member's_sign": {"agree": 3, "disagree": 0, "too_close_to_tell": 1}, "on_each_pair's_order": {"agree": 6, "disagree": 0}}, "HISS against HSE06": {"on_each_member's_sign": {"agree": 4, "disagree": 0}, "on_each_pair's_order": {"agree": 6, "disagree": 0}, "mean_difference": 0.08, "mean_absolute_difference_as_percent_of_the_mean_size": 12.9, "mean_absolute_difference_in_changes_between_members_as_percent_of_their_mean_size": 11.5}, "r²SCAN against HSE06": {"on_each_member's_sign": {"agree": 3, "disagree": 0, "too_close_to_tell": 1}, "on_each_pair's_order": {"agree": 6, "disagree": 0}, "mean_difference": -0.0825, "mean_absolute_difference_as_percent_of_the_mean_size": 13.3, "mean_absolute_difference_in_changes_between_members_as_percent_of_their_mean_size": 4.5}}}, {"quantity": "the reaction energy, in eV", "methods_and_checks": ["Plane-wave PAW DFT, with waves that fade out about a cutoff of 510 eV and end at 561, the one k-point (¼, ¼, ¼) and 0.01 eV of Gaussian smearing. A learned potential proposed each route, and r²SCAN and HSE06 each relaxed its ends and its elastic band, unless a member's note says otherwise. The other hybrids are single points on HSE06's path, and the other functionals on r²SCAN's. Each member has its own lowest route, so the partner atoms can differ, as well as what the series changes. A route has a start and an end. Each is this route's own local minimum, with the reactants or the products side by side, and their lowest form can lie well under it. Against 10 measured activation energies of H₂'s reaction with dangling bonds and of the H's loss, with zero-point terms, HSE06 was 0.35 eV off on average (16% of their size). That missed our marks, but beat predicting no change between like cases. The others' mean misses were: HISS 0.36 eV (17%), r²SCAN 0.39 eV (18%). At the Si and Ge of a channel, its barriers counted from H₂ in the gas were on average 0.33 eV too low (21%), and its energies to free an H atom 0.48 eV too high (18%). Some of the measured barriers count from H₂ dissolved in the oxide, which could move that first error by 0.1 eV (6%) either way. Those are all in Si, SiGe, SiC or SiO₂, and no other material's, passivant's or step's energy was checked."], "members": [{"member": "at a depth of 0.7 Å (O134, which was bonded to three Al)", "HSE06": 2.33, "HISS": 2.61, "r²SCAN": 2.43}, {"member": "at a depth of 1.2 Å (O101, which was bonded to two Al and one Ga)", "note": "The two paths differ in whether Al157–O230 changes, so some of the functionals' spread may come from that.", "HSE06": 0.21, "HISS": 0.14, "r²SCAN": 0.29}, {"member": "at a depth of 2.0 Å (O122, which was bonded to two Al and one Ga)", "note": "In r²SCAN another route's end, with the products placed otherwise, lies 0.26 eV under this one's, so the barrier from there is that much higher. The two paths differ in whether O82–Al149 and O82–Al176 change, so some of the functionals' spread may come from that.", "HSE06": 1.44, "HISS": 1.69, "r²SCAN": 1.53}, {"member": "at a depth of 5.2 Å (O79, which was bonded to four Al)", "note": "The two paths differ in whether Al156–H271 changes, so some of the functionals' spread may come from that.", "HSE06": 2.31, "HISS": 2.54, "r²SCAN": 2.45}], "agreement": {"margin": 0.05, "all methods": {"on_each_member's_sign": {"agree": 4, "disagree": 0}, "on_each_pair's_order": {"agree": 5, "disagree": 0, "too_close_to_tell": 1}}, "HISS against HSE06": {"on_each_member's_sign": {"agree": 4, "disagree": 0}, "on_each_pair's_order": {"agree": 5, "disagree": 0, "too_close_to_tell": 1}, "mean_difference": 0.172, "mean_absolute_difference_as_percent_of_the_mean_size": 13.2, "mean_absolute_difference_in_changes_between_members_as_percent_of_their_mean_size": 14.8}, "r²SCAN against HSE06": {"on_each_member's_sign": {"agree": 4, "disagree": 0}, "on_each_pair's_order": {"agree": 5, "disagree": 0, "too_close_to_tell": 1}, "mean_difference": 0.103, "mean_absolute_difference_as_percent_of_the_mean_size": 6.5, "mean_absolute_difference_in_changes_between_members_as_percent_of_their_mean_size": 2.6}}}]}